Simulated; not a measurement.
{"formula": "MgC20N2F28", "space_group": "P-1", "property": "refractive index and optical absorption", "method": {"name": "r²SCAN+rVV10 by independent particles, moved to HSE06's gap, without excitons, local fields, phonons or spin–orbit coupling", "program": "dft", "known_error": "In our tests on three crystals of molecules or rare-gas atoms the refractive index was 6 to 9% too high, partly because their relaxed cells are denser than the measured ones."}, "notes": ["Local fields, which are strong in a molecule or a molecular ion, would lower the index most along its bonds, and can halve the birefringence.", "The onsets rest on HSE06's gap, which is too narrow in such crystals, and leave out excitons, which lower a real edge and so take back much of that error, or reverse it. In our two tests, that gap lay 0.3 and 0.4 eV above the measured edge of absorption.", "The remaining notes are on the crystal's structure and ground state.", "In a crystal of molecules, the gap in r²SCAN+rVV10 was typically 35 to 45% narrower than by G₀W₀ in our tests."], "values": {"refractive_index_at_long_wavelengths": 1.57, "electronic_permittivity": 2.47, "refractive_index_at_589_nm": 1.59, "refractive_index_at_589_nm_by_polarisation": {"at 31° from c": 1.45, "at 45° from a": 1.63, "at 47° from b": 1.69}, "birefringence_at_long_wavelengths": 0.218, "birefringence_at_589_nm": 0.242, "abbe_number": 36, "onset_of_direct_absorption_at_1_per_μm_eV": 5.32, "onset_above_band_gap_eV": 0.26, "onset_of_direct_absorption_at_10_per_μm_eV": 5.56, "direct_absorption_at_589_nm_per_μm": 0, "efficiency_of_an_ideal_solar_cell_0.5_μm_thick_by_direct_absorption_percent": 0.0}, "structure": {"cell": {"a": 6.591, "b": 9.763, "c": 10.278, "alpha": 63.59, "beta": 87.55, "gamma": 75.67}, "sites": [["Mg", "1a", 0, 0, 0], ["C", "2i", 0.1168, 0.839, 0.2966], ["C", "2i", 0.1262, 0.13, 0.693], ["C", "2i", 0.1812, 0.9954, 0.2631], ["C", "2i", 0.2281, 0.7107, 0.4467], ["C", "2i", 0.2805, 0.5257, 0.2299], ["C", "2i", 0.3124, 0.6774, 0.1794], ["C", "2i", 0.3471, 0.4241, 0.8939], ["C", "2i", 0.3838, 0.5727, 0.8404], ["C", "2i", 0.4302, 0.4022, 0.2221], ["C", "2i", 0.5034, 0.6968, 0.1177], ["N", "2i", 0.1578, 0.8073, 0.1736], ["F", "2i", 0.1038, 0.1045, 0.1207], ["F", "2i", 0.1013, 0.4964, 0.2862], ["F", "2i", 0.1053, 0.0653, 0.3455], ["F", "2i", 0.1925, 0.256, 0.6662], ["F", "2i", 0.1688, 0.5773, 0.491], ["F", "2i", 0.1716, 0.3983, 0.9588], ["F", "2i", 0.1825, 0.763, 0.548], ["F", "2i", 0.2037, 0.0736, 0.6008], ["F", "2i", 0.2175, 0.0149, 0.8312], ["F", "2i", 0.2426, 0.6902, 0.8514], ["F", "2i", 0.3953, 0.259, 0.2727], ["F", "2i", 0.3873, 0.9737, 0.2651], ["F", "2i", 0.4367, 0.6762, 0.4418], ["F", "2i", 0.4572, 0.1607, 0.9361]], "relaxed_in": "r²SCAN+rVV10", "starting_structure": "a measured one from the Crystallography Open Database"}, "ground_state": {"method": "r²SCAN+rVV10", "program": "dft", "energy_above_hull_meV_per_atom": 309, "magnetic_order": "none"}, "notes_on_the_results": {"notes": ["Every transition is moved up by 1.07 eV, which makes the least direct gap 5.09 eV, as in HSE06. The band gap in HSE06 is 5.06 eV, and without phonons nothing is absorbed between the two.", "The transition across r²SCAN+rVV10's least direct gap, at Γ, is weak: its Kane energy 2|p|²/m is 0.11 eV, as a mean over polarisations. The first transition at that point whose mean Kane energy is 1 eV or more lies 0.52 eV higher.", "Some polarisation reaches 1 per μm at 5.13 eV, and at 7.54 eV all of them do, a spread of 2.41 eV. The first polarisation lies at 23° from a and the last at 63° from c, 67° apart. In between, the strongest absorption falls back to 0.43 per μm, at 7.21 eV.", "Up to 12 eV, the mean ε₂, smoothed by 0.1 eV, has peaks of 2.2 at 5.7 eV, 4.7 at 6.1 eV and 2.9 at 6.5 eV.", "The remaining notes are on the crystal's structure and ground state.", "Its volume ends 5% smaller than in the measured structure from which it began. The calculation leaves out thermal and zero-point expansion."]}, "run_times": {"this_property": ["HSE06 single point with band energies (51 atoms, 12 k-points, bands at 6 k-points): 45 s on 16 vCPUs (Intel Xeon 6975P-C).", "r²SCAN+rVV10 single point with independent-particle optics (51 atoms, 36 k-points, 18-point k-mesh for the optics, 280 bands, k·p interpolation between the k-points): 2.0 min on 16 vCPUs (Intel Xeon).", "r²SCAN+rVV10 single point with independent-particle optics (51 atoms, 36 k-points, 1 k-point for the optics, 81 empty bands): 68 s on 16 vCPUs (Intel Xeon).", "Together these used 63 vCPU-minutes."]}}